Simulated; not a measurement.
{"property": "binding of a point defect to a dislocation", "host": "BAs", "host_structure": "zinc-blende", "dislocation": "30° Shockley partial", "burgers_vector": "1/6⟨112⟩, 1.95 Å long", "line": "⟨110⟩", "glide_plane": "{111}", "core": "B core", "form": "glide set, with its core atoms paired along the line", "defect": "S in place of As", "series": ["Substitutes for As, and its vacancy, at the 30° Shockley partial (B core) in BAs, by defect", "S in place of As at the dislocations of BAs, by dislocation"], "definition": "The defect's energy in the perfect crystal less that at its best place found at the core, each over the same cell without it, so that a positive value means attraction. The defect is defined by the atoms added and removed, and may take any shape. The main value has the Fermi level at the middle of each method's own gap, and on each side the charge that HSE06 makes stable there, among those found. The cores' own bands keep their filling.", "cell": "A periodic cell of 576 atoms, 13.5 Å long along the line, has two straight dislocations of opposite sign, joined by a ribbon of intrinsic stacking fault. Each lies 16 Å from the nearest other, and the cell was strained to cancel its mean stress, except along the line. The two cores are chemically unlike, and can carry opposite charges, which shifts each one's electrostatic potential. One dislocation takes the defect.", "method": "Plane-wave PAW DFT in our DFT code, at 0 K, with no vibrations or spin–orbit coupling. Every run has a cutoff of 330 eV (the middle of its fade, and below the program's default for many elements), with our DFT code's larger frozen core for As, and Gaussian smearing of 0.01 eV. r²SCAN relaxed the structures, at its own lattice. The values in HSE06 and a dielectric-dependent r²SCAN hybrid (10.7% exact exchange, which is 1/ε∞ in r²SCAN) are single points on those. Each supercell's energy follows our DFT code's search for lower electronic states, magnetic ones included. The reference is a perfect supercell of 576 atoms with the same length along the line. Forces are under 0.02 eV/Å, at the k-point (¼, ¼, ¼). Charged cells have Kumagai and Oba's correction, with r²SCAN's static permittivity (a mean of 9.4), and the two cells are aligned by the potential at the atoms farthest from the cores. A charge counts only where our own test finds its carriers bound to the defect, and not spread through the cell or along a core. A carrier that only a hybrid's own relaxation would trap is missed.", "search": "At the core the learned potential PET-MAD made 68 relaxations, from unlike sites and from random leaps. At each charge of the main search another learned potential relaxed 48 starts. DFT relaxed 13 structures: the lowest of those and some sites picked for their strain or bonding, and at other charges its own lowest and some with a bond opened. The perfect crystal was searched likewise, with 4 in DFT.", "known_errors": "This kind of calculation missed its small check against measurements. In Si, r²SCAN binds neutral O 44% and neutral B 90% more strongly than measured, and neutral Au 53% more weakly, though measurements average over sites. A weaker check of sites, mostly against images of nitride alloys, passed with 9 of 10: in eight cases in GaN, AlN and diamond (four from one experiment) r²SCAN puts the solute on the observed side of the core, as its size alone would, and in GaN it picks the dislocation that gathers more Al, but not the one that gathers more Mg. Binding energies in other hosts, and the charge levels, are unchecked. In 15 repeats, a cell with 1.8 times the atoms changed r²SCAN's binding by 0.025 eV (3%) on average, and by up to 0.08 eV (20%) for a charged dopant in GaAs. In 5, a longer line changed it by 0.016 eV (1%) on average. In 29 random cases, two searches from different seeds, one twice as wide and neither with exchanges of atoms, gave main values within 0.05 eV in 25. For a vacancy and an interstitial in SiC they differed by 0.6 and 0.7 eV (19 and 66%). In 6 cases the energy at some charge differed by over 0.1 eV, so the other charges and the levels are less sure. On 67 bindings in 14 semiconductors, r²SCAN in VASP differed by 0.024 eV (2%) on average, and at most by 0.18 eV (43%), for Cu in InP. That leaves out five in which VASP ended in another spin state, and those in which it gave no value. In 58 tests of r²SCAN, PBEsol and RPBE on small cells, these settings gave forces within 0.5% of those at 600 eV with the default cores.", "doubts": ["A charged defect's binding here includes the electrostatic potential of a charged line, which depends on the distance to the other core, and in a real crystal on its screening.", "Some of these results are doubtful; see the notes after them."], "charge": {"at_the_core": 1, "in_the_perfect_crystal": 1}, "binding_energy_eV": {"r²SCAN": 0.63, "HSE06": 0.65, "dielectric-dependent r²SCAN hybrid": 0.65}, "agreement": "All find attraction. They span 0.02 eV, or 3% of their mean size.", "by_charge": {"+1": {"r²SCAN at the core": "4 B at 1.94–2.15 Å, 0.0 μB", "r²SCAN in the perfect crystal": "4 B at 2.03 Å, 0.0 μB", "binding_eV": {"r²SCAN": 0.63, "HSE06": 0.65}}, "0": {"r²SCAN at the core": "changes the other dislocation's bonds, probably by passing carriers to it", "r²SCAN in the perfect crystal": "leaves electrons in a band"}, "−1": {"r²SCAN at the core": "changes the other dislocation's bonds, probably by passing carriers to it", "r²SCAN in the perfect crystal": "leaves electrons in a band"}}, "charge_levels": {"about": "Transitions between the charges that count, in eV above the perfect crystal's valence edge, so with no shallow, hydrogen-like ones. HSE06 has only the charges that r²SCAN makes stable, or nearly so, in or near its gap, at the core or in the crystal. The core's are given only within the window in which the clean core stays neutral, as judged by the clean array's bands and by opening a bond to trap two carriers.", "r²SCAN": {"crystal's_gap": 1.4, "in_the_perfect_crystal": "none found", "window": [0.11, 0.7], "at_the_core": "none found", "binding_eV_with_the_Fermi_level_at_the_window's_ends": [0.63, 0.63]}, "HSE06": {"crystal's_gap": 1.84, "in_the_perfect_crystal": "none found", "window": [0.12, 1.16], "at_the_core": "none found", "binding_eV_with_the_Fermi_level_at_the_window's_ends": [0.65, 0.65]}}, "by_place": {"about": "r²SCAN's binding at each unlike place that it relaxed, with the charge +1 there and in the perfect crystal.", "columns": ["x from the core's middle (Å)", "y", "the clean site's volume (% over the crystal's)", "nearest atoms", "binding (eV)"], "rows": [[0.1, 2.4, 0.8, "4 B at 1.94–2.15 Å", 0.63], [0.1, 2.4, 0.5, "4 B at 1.99–2.04 Å", 0.62], [-1.7, -0.4, 0.2, "4 B at 1.95–2.11 Å", 0.59], [-0.9, 5.2, -3.6, "4 B at 1.93–2.03 Å", 0.44], [1.9, -0.4, 12.7, "4 B at 1.99–2.53 Å", 0.32], [6.9, 7.9, 0.0, "4 B at 2.02–2.04 Å", 0.02, "between the dislocations"]]}, "structures_in_r²SCAN": {"about": "Of the main states. Atoms are given in Å from the guest, with z along the line, and at the core y normal to {111}. The crystal's nearest neighbours are 2.07 Å apart. A Löwdin charge depends on its basis, and suits only a comparison of the two places.", "clean_core": {"period_ang": 6.77, "in_6.77_ang_of_line": {"rings_of_3_4_5_or_7_atoms": {"5": 3}, "atoms_without_their_four_usual_neighbours": {"B bonded to 3 As and 1 B": 2}}, "shortest_and_longest_bonds_ang": {"B–As": [2.0, 2.19], "B–B": [1.82, 1.82]}, "least_and_greatest_bond_angle_deg": [87, 130]}, "at_the_core": {"ang_from_the_core's_middle": 2.4, "side": "the extra half-plane's (compressed)", "clean_site's_Voronoi_volume_percent_over_the_crystal's": 0.8, "clean_site's_neighbours": {"B": 4}, "electron's_potential_energy_at_the_clean_site_over_the_far_atoms'_eV": 0.47, "nearest_atoms": "4 B at 1.94–2.15 Å", "ang_off_its_site": 0.04, "host_atoms_that_moved_over_0.3_bonds": 0, "Lowdin_charge_e": 0.61, "moment_added_to_the_cell_muB": 0.0, "charge_correction_eV": 0.1, "atoms": ["S 0.00 0.00 0.00", "B -0.98 0.74 -1.50", "B 1.85 0.65 -0.04", "B 0.01 -1.92 -0.68", "B -0.96 0.60 1.83", "B -0.06 -1.94 -2.50", "As -0.03 0.00 -3.20", "As -2.89 -0.08 -1.38", "As 2.78 -0.07 1.64", "As -1.70 -2.79 0.34", "As 1.90 2.71 0.02", "As -1.01 2.76 -1.53", "As 2.84 -0.08 -1.76", "As 1.77 -2.83 -0.26", "As -0.98 2.68 1.82", "As -2.88 -0.09 1.97", "As -0.03 -0.02 3.56", "B 2.63 -2.15 1.53"]}, "in_the_perfect_crystal": {"nearest_atoms": "4 B at 2.03 Å", "ang_off_its_site": 0.0, "host_atoms_that_moved_over_0.3_bonds": 0, "Lowdin_charge_e": 0.62, "moment_added_to_the_cell_muB": 0.0, "charge_correction_eV": 0.1, "atoms": ["S 0.00 0.00 0.00", "B 1.91 0.68 0.00", "B 0.00 -2.03 0.00", "B -0.96 0.68 -1.66", "B -0.96 0.68 1.66", "As 2.91 -0.01 1.70", "As 0.98 -2.74 1.70", "As 2.91 -0.01 -1.70", "As 0.98 -2.74 -1.70", "As 1.93 2.76 0.00", "As -0.97 2.76 -1.68", "As -0.97 2.76 1.68", "As -2.93 -0.01 -1.68", "As -2.93 -0.01 1.68", "As -1.96 -2.74 0.00", "As 0.01 -0.01 3.38", "As 0.01 -0.01 -3.38"]}}, "notes_on_the_results": {"doubts": ["In r²SCAN the clean cell would itself take up charge at that Fermi level, so the neutral line isn't the true reference there."]}, "run_times": ["r²SCAN relaxation of the host alone in the dipole's cell, with a search for lower electronic states, in our DFT code (576 atoms): 33 s on one H100.", "a search of a defect's sites and shapes, with the learned potential PET-MAD, 2 runs (576 atoms): 202 to 254 s each on 16 vCPUs (AMD EPYC).", "r²SCAN relaxation of the defect in the dipole's cell, with a search for lower electronic states, in our DFT code, 13 runs (576 atoms): 20 to 41 s each on one H100.", "relaxations with a learned potential, and not DFT, 6 runs (576 atoms): 3 to 10 s each on one shared H100.", "HSE06 single point of the defect in the dipole's cell, with a search for lower electronic states, in our DFT code, 2 runs (576 atoms): 35 s each on one H100.", "HSE06 single point of the host alone in the dipole's cell, with a search for lower electronic states, in our DFT code (576 atoms): 39 s on one H100.", "r²SCAN relaxation of carriers that the clean core traps, in the dipole's cell, with a search for lower electronic states, in our DFT code, 2 runs (576 atoms): 32 to 42 s each on one H100.", "dielectric-dependent r²SCAN hybrid single point of the defect in the dipole's cell, with a search for lower electronic states, in our DFT code (576 atoms): 45 s on one H100.", "dielectric-dependent r²SCAN hybrid single point of the host alone in the dipole's cell, with a search for lower electronic states, in our DFT code (576 atoms): 48 s on one H100.", "r²SCAN relaxation of the host alone in the perfect supercell, with a search for lower electronic states, in our DFT code (576 atoms): 20 s on one H100.", "r²SCAN relaxation of the defect in the perfect supercell, with a search for lower electronic states, in our DFT code, 4 runs (576 atoms): 20 to 38 s each on one H100.", "HSE06 single point of the defect in the perfect supercell, with a search for lower electronic states, in our DFT code (576 atoms): 35 s on one H100.", "HSE06 single point of the host alone in the perfect supercell, with a search for lower electronic states, in our DFT code (576 atoms): 38 s on one H100.", "dielectric-dependent r²SCAN hybrid single point of the defect in the perfect supercell, with a search for lower electronic states, in our DFT code (576 atoms): 46 s on one H100.", "dielectric-dependent r²SCAN hybrid single point of the host alone in the perfect supercell, with a search for lower electronic states, in our DFT code (576 atoms): 47 s on one H100."]}